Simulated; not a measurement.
{"formula": "La5Se6", "space_group": "C2/m", "property": "Bader charges", "method": {"name": "r²SCAN+rVV10, with Bader's analysis of the density", "program": "our DFT code", "known_error": "In our tests on over 100 crystals, our DFT code's and VASP's mean charges of an element differed by 0.01 e in the median, and by about 0.3 e at most, in perchlorates, where our DFT code's match a calculation with all the electrons."}, "notes": ["A Bader charge is not an oxidation state: in a salt it's usually smaller, and in an alloy it also counts how the atoms share the space.", "Our own script averages the atoms' charges, and gives any maximum of the density on a bond between two like atoms of a non-metal or metalloid to those atoms.", "Electrons between the atoms, as in an electride, count as an atom's unless the density has a maximum there."], "values": {"mean_charges_e": {"La": 1.66, "Se": -1.38}, "mean_basin_volumes_Å3": {"La": 23.1, "Se": 36.2}}, "structure": {"cell": {"a": 7.44, "b": 12.847, "c": 7.406, "beta": 109.41}, "sites": [["La", "2a", 0, 0, 0], ["La", "4g", 0, 0.3366, 0], ["La", "4h", 0, 0.1662, 0.5], ["Se", "4i", 0.2503, 0, 0.7452], ["Se", "8j", 0.25, 0.1664, 0.2498]], "relaxed_in": "r²SCAN+rVV10", "starting_structure": "a calculated one from the Alexandria database"}, "ground_state": {"method": "r²SCAN+rVV10", "program": "our DFT code", "energy_above_hull_meV_per_atom": 38, "magnetic_order": "none"}, "run_times": {"this_property": ["Our DFT code, r²SCAN+rVV10 single point with Bader charges (11 atoms, 288 k-points): 26 s on 16 vCPUs (AMD EPYC)."]}}